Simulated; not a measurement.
{"formula": "CrAs2", "space_group": "Pnnm", "property": "band gap", "method": {"name": "HSE06, without phonons or spin–orbit coupling", "program": "dft", "known_error": "In our tests HSE06 closed several narrow gaps, of up to 0.3 eV, and an optical one of 0.75 eV. A zero can also be false where the real crystal has a lower symmetry."}, "notes": ["The run keeps the crystal's symmetry, so it could miss a gap that needs orbitals or charges to order.", "The remaining notes are on the crystal's structure and ground state.", "r²SCAN can give a metal moments that are too large, or that the real one lacks, and can choose the wrong order.", "r²SCAN's large moments on Cr made several metals' volumes over 5% too large in our tests."], "caution": "The crystal's structure or ground state is in some doubt; see the notes after the results.", "structure": {"cell": {"a": 5.405, "b": 6.356, "c": 3.1}, "sites": [["Cr", "2a", 0, 0, 0], ["As", "4g", 0.1696, 0.3736, 0]], "relaxed_in": "r²SCAN", "starting_structure": "a guess, made by putting other elements into another crystal's structure, and relaxing or resizing it with learned potentials"}, "values": {"band_gap_eV": 0.0}, "ground_state": {"method": "r²SCAN", "program": "dft", "energy_above_hull_meV_per_atom": 0, "band_gap_eV": 0.0, "magnetic_order": "antiferromagnetic"}, "notes_on_the_results": {"notes": ["The valence and conduction bands overlap, by at least 0.28 eV.", "The remaining notes are on the crystal's structure and ground state.", "Learned potentials relaxed some other structures of this formula and put them higher, and DFT didn't calculate them, so one may still be lower.", "The ground state's bands, in r²SCAN, touch or overlap only slightly, and that functional can close a real gap."]}, "run_times": {"this_property": ["HSE06 single point with band energies (12 atoms, 5×5×5 k-mesh, bands at 4 k-points, spin-polarised): 3.3 min on 16 vCPUs (Intel Xeon).", "HSE06 single point (12 atoms, 5×5×5 k-mesh, spin-polarised): 99 s on 16 vCPUs (Intel Xeon).", "Together these used 79 vCPU-minutes."]}}